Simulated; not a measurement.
{"formula": "Rb3KCe2Se6", "space_group": "C2/m", "property": "refractive index and optical absorption", "method": {"name": "r²SCAN+rVV10 by independent particles, moved to HSE06's gap, without excitons, local fields, phonons or spin–orbit coupling", "program": "dft", "known_error": "In our tests on 54 crystals with direct gaps over 1.2 eV, it missed the refractive index measured below the gap by 3% on average, while Abbe numbers were about a quarter too high, and absorption near the edge was often only half the measured."}, "notes": ["The onsets share the error of HSE06's gap. In our three tests on gaps that end in an empty f level, HSE06 without spin–orbit coupling lay 0 to 1.1 eV above the measured optical gap.", "The remaining notes are on the crystal's structure and ground state.", "r²SCAN leaves the 4f electron of trivalent Ce at the Fermi level, which can make an insulator a metal. A partly filled 4f shell has several states in r²SCAN, and a calculation can end in one that is up to 0.1 eV per atom above the lowest."], "caution": "Some of these results are doubtful; see the notes after them.", "structure": {"cell": {"a": 20.059, "b": 4.367, "c": 9.419, "beta": 106.6}, "sites": [["Rb", "2a", 0, 0, 0], ["Rb", "4i", 0.3455, 0, 0.6679], ["K", "2c", 0, 0, 0.5], ["Ce", "4i", 0.3329, 0, 0.1691], ["Se", "4i", 0.1729, 0, 0.635], ["Se", "4i", 0.1797, 0, 0.0496], ["Se", "4i", 0.4729, 0, 0.2401]], "relaxed_in": "r²SCAN+rVV10", "starting_structure": "a calculated one from the Alexandria database"}, "values": {"refractive_index_at_long_wavelengths": 2.31, "electronic_permittivity": 5.36, "refractive_index_at_589_nm": 2.86, "refractive_index_at_589_nm_by_polarisation": {"at 11° from c": 2.49, "along b": 2.91, "at 27° from a": 3.16}, "birefringence_at_long_wavelengths": 0.254, "birefringence_at_589_nm": 0.671, "abbe_number": null, "onset_of_direct_absorption_at_1_per_μm_eV": 2.02, "onset_above_band_gap_eV": 0.35, "onset_of_direct_absorption_at_10_per_μm_eV": 2.32, "direct_absorption_at_589_nm_per_μm": 4.3, "efficiency_of_an_ideal_solar_cell_0.5_μm_thick_by_direct_absorption_percent": 19.8}, "ground_state": {"method": "r²SCAN+rVV10", "program": "dft", "energy_above_hull_meV_per_atom": 22, "magnetic_order": "none"}, "notes_on_the_results": {"notes": ["Every transition is moved up by 0.93 eV, which makes the least direct gap 1.80 eV, as in HSE06. The band gap in HSE06 is 1.67 eV, and without phonons nothing is absorbed between the two.", "The transition across r²SCAN+rVV10's least direct gap, at Γ, is forbidden or nearly so: its Kane energy 2|p|²/m is under 0.01 eV. The first transition at that point whose mean Kane energy is 1 eV or more lies 2.66 eV higher.", "Some polarisation reaches 1 per μm at 1.87 eV, and at 2.11 eV all of them do, a spread of 0.24 eV. The first polarisation lies along b and the last along c, 90° apart. In between, the strongest absorption falls back to 0.85 per μm, at 1.96 eV.", "Up to 9 eV, the mean ε₂, smoothed by 0.1 eV, has peaks of 4.4 at 2.7 eV, 3.7 at 3.3 eV, 4.5 at 4.8 eV and 5.4 at 7.9 eV.", "Light of 589 nm lies above the direct gap, so the index there is the real part of a complex one, which we haven't tested and which can change fast with the wavelength. The mean index rises by 0.0876 from 656 to 486 nm, for an Abbe number of 21.3, which doesn't count, since the crystal absorbs at or near those wavelengths.", "Sunlight (AM1.5G) offers 23.3 mA/cm² above the band gap of 1.67 eV, of which a film 500 nm thick on a mirror, with no reflection at its front, absorbs 15.7 by direct transitions. With only the radiative loss of a perfect absorber with that gap, a film's efficiency would be 19.8%. That is as uncertain as the absorption near the edge.", "The shift exceeds the gap that it corrects, so the strength of the absorption near the edge is uncertain. r²SCAN+rVV10 misplaces the f levels of Ce, so the transitions from or to them are unreliable.", "Spin–orbit coupling, which is left out, narrows the least direct gap by 0.22 eV, and may move the onsets by as much. The absorption at 589 nm could then be much stronger.", "The remaining notes are on the crystal's structure and ground state.", "At its size, the gap in r²SCAN+rVV10 is typically 20 to 40% too narrow, by our tests, and can be under half the real one.", "Its Ce comes out tetravalent, with no moment, which is doubtful in a compound without N, O, F or Cl: in our tests Ce was trivalent in all 30 such compounds that had a gap and a measured structure, though most of their formulas ask for that. So the real crystal, if it exists, may have moments on Ce, and then a narrower gap or none, whatever the method's usual error."]}, "run_times": {"this_property": ["HSE06 single point with band energies (12 atoms, 36 k-points, bands at 3 k-points): 3.8 min on 16 vCPUs (Intel Xeon).", "r²SCAN+rVV10 single point with independent-particle optics (12 atoms, 96 k-points, 171 bands, k·p interpolation between the k-points): 70 s on 16 vCPUs (Intel Xeon).", "r²SCAN+rVV10 single point with independent-particle optics (12 atoms, 96 k-points, 1 k-point for the optics, 44 empty bands): 43 s on 16 vCPUs (Intel Xeon).", "Together these used 90 vCPU-minutes."]}}